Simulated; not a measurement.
{"formula": "CsTl2MnCl5", "space_group": "I4/mcm", "property": "band gap", "method": {"name": "HSE06, without phonons or spin–orbit coupling, but for the values that name the coupling", "program": "dft", "known_error": "In our tests on 44 magnetic insulators of 3d metals, HSE06 missed the measured gap, mostly an edge of absorption, by 0.7 eV on average, and was usually too wide."}, "notes": ["Excitations within a partly filled d shell can absorb light far below this gap.", "That is with the moments along c, and is only an estimate, since a magnet's band edges may be other states in the two methods.", "Coordinates of k are in the reciprocal axes of the conventional cell.", "The remaining notes are on the crystal's structure and ground state.", "r²SCAN+U+rVV10 can choose the wrong magnetic order, or give one to a crystal that really has none."], "values": {"band_gap_eV": 4.32, "gap_type": "direct", "valence_top_at": "zone-boundary point k = (0, 0, 1)", "conduction_bottom_at": "zone-boundary point k = (0, 0, 1)", "least_direct_gap_eV": 4.32, "band_gap_with_spin_orbit_eV": 4.09, "sizes_of_the_largest_moments_within_atomic_spheres_μB": {"Mn": 4.32}}, "structure": {"cell": {"a": 8.507, "c": 14.667}, "sites": [["Cs", "4a", 0, 0, 0.25], ["Tl", "8h", 0.1601, 0.6601, 0], ["Mn", "4b", 0, 0.5, 0.25], ["Cl", "4c", 0, 0, 0], ["Cl", "16l", 0.1526, 0.6526, 0.3508]], "relaxed_in": "r²SCAN+U+rVV10 (U = 1.7 eV on Mn)", "starting_structure": "a calculated one from the Alexandria database"}, "ground_state": {"method": "r²SCAN+U+rVV10", "program": "dft", "energy_above_hull_meV_per_atom": 27, "band_gap_eV": 3.74, "band_gap_with_spin_orbit_eV": 3.51, "magnetic_order": "antiferromagnetic"}, "notes_on_the_results": {"notes": ["The gap with spin–orbit coupling is HSE06's, less the 0.23 eV that the coupling takes from the gap in r²SCAN+U+rVV10 on this structure."]}, "run_times": {"this_property": ["HSE06 single point with band energies (18 atoms, 16 k-points, bands at 2 k-points, spin-polarised): 40 s on 16 vCPUs (AMD EPYC)."]}}